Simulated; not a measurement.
{"formula": "GdIn", "space_group": "Pmmm", "property": "altermagnetism and spin splitting", "method": {"name": "r²SCAN", "program": "dft", "known_error": "Its classing of a given order agreed with a second analysis for all 137 antiferromagnets in our tests, so it is as sure as the calculated order and structure."}, "notes": ["The remaining notes are on the crystal's structure and ground state.", "r²SCAN can choose the wrong magnetic order in a metal."], "structure": {"cell": {"a": 3.412, "b": 3.481, "c": 4.53}, "sites": [["Gd", "1a", 0, 0, 0], ["In", "1h", 0.5, 0.5, 0.5]], "relaxed_in": "r²SCAN", "starting_structure": "a calculated one from the Materials Project"}, "values": {"is_altermagnet": false, "largest_spin_moment_within_a_sphere_μB": 7.42}, "ground_state": {"method": "r²SCAN", "program": "dft", "energy_above_hull_meV_per_atom": 0, "magnetic_order": "antiferromagnetic"}, "notes_on_the_results": {"notes": ["In the calculated order, spins are parallel out to 3.48 Å, and opposed in all of the Gd–Gd pairs at 4.53 Å and in none at 4.87 Å. The real crystal's pattern can be another.", "It isn't an altermagnet, since a translation takes one spin's atoms to the other's, which makes the two spins' bands the same at every k-point. None of the orders that were searched is one.", "The remaining notes are on the crystal's structure and ground state.", "The crystal's structure is within 0.1 Å of space group P4/mmm.", "The crystal's relaxation began in space group P4/mmm with 2 atoms in the primitive cell, and didn't keep that symmetry."]}}